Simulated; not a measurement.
{"formula": "Sc2Pt2In3Al", "space_group": "Cm", "property": "relaxed structure and formation energy", "method": {"name": "r²SCAN", "program": "dft", "known_error": "On alloys and other crystals with few anions or none in our tests, it missed measured formation enthalpies by 0.05 eV per atom and volumes by 1.5% on average. Its competing phases and elements may have used any of our builds. Put on one zero, their energies agreed within 0.13 meV per atom in nine of ten, but about one magnetic run in fifty ended in another state."}, "notes": ["A learned potential took the relaxation's first steps, and DFT finished it. No distortion of lower symmetry was looked for, except any that an order of spins or orbitals brings, so the crystal may be unstable against one.", "The values with spin–orbit coupling rest on a further run, with no atom moved. All the others leave it out.", "The hull is built from a list of measured and predicted phases of these elements, in the same method. Most of those were relaxed by a learned potential and then loosely by DFT, which in a few left the potential's cell as it was.", "In our tests the cohesive energies of 22 transition metals missed by 0.4 eV per atom on average, and a compound carries its elements' errors in proportion.", "The states at the Fermi level are averaged over about 0.1 eV.", "A label such as Sc1 counts that element's sites, in the structure's order.", "Our list of phases has no other structure of this formula, so none was compared."], "values": {"formation_energy_eV_per_atom": -0.834, "energy_above_hull_meV_per_atom": 40, "cohesive_energy_eV_per_atom": 4.61, "band_gap_eV": 0.0, "states_at_fermi_level_per_eV_per_atom": 0.39, "unenhanced_sommerfeld_coefficient_mJ_per_K2_per_mol_of_atoms": 0.91, "density_g_per_cm3": 8.95, "volume_Å3_per_atom": 19.74, "magnetic_order": "none", "formation_energy_with_spin_orbit_eV_per_atom": -0.827, "band_gap_with_spin_orbit_eV": 0.0, "states_at_fermi_level_with_spin_orbit_per_eV_per_atom": 0.4, "dimensions_of_bonding": 3, "is_polar": true, "nearest_neighbours_Å": {"Pt–Al": 2.51, "Pt–In": 2.71, "Sc–Pt": 2.77}, "neighbours": {"Sc1": "3 Pt (1 at 2.77 and 2 at 3.12 Å), 7 In at 3.05 to 3.37 Å and 3 Al (1 at 3.11 and 2 at 3.42 Å)", "Sc2": "3 Pt (2 at 2.95 and 1 at 3.02 Å), 2 Al at 3.04 Å and 8 In at 3.21 to 3.50 Å", "Pt1": "2 Al at 2.54 Å, 4 In (1 at 2.71, 1 at 2.77 and 2 at 2.78 Å) and 3 Sc (1 at 2.77 and 2 at 3.12 Å)", "Pt2": "1 Al at 2.51 Å, 5 In (1 at 2.71, 2 at 2.75 and 2 at 2.79 Å) and 3 Sc (2 at 2.95 and 1 at 3.02 Å)", "In1": "3 Pt (1 at 2.77 and 2 at 2.79 Å), 4 In (1 at 2.86, 1 at 3.02 and 2 at 3.19 Å) and 5 Sc (2 at 3.15, 1 at 3.32 and 2 at 3.50 Å)", "In2": "3 Pt (1 at 2.71 and 2 at 2.75 Å), 3 Al (1 at 2.83 and 2 at 3.23 Å), 1 In at 3.02 Å and 5 Sc (2 at 3.05, 2 at 3.21 and 1 at 3.30 Å)", "In3": "3 Pt (1 at 2.71 and 2 at 2.78 Å), 3 In (1 at 2.86 and 2 at 3.19 Å), 1 Al at 2.92 Å and 5 Sc (2 at 3.26, 2 at 3.30 and 1 at 3.37 Å)", "Al": "3 Pt (1 at 2.51 and 2 at 2.54 Å), 4 In (1 at 2.83, 1 at 2.92 and 2 at 3.23 Å) and 5 Sc (2 at 3.04, 1 at 3.11 and 2 at 3.42 Å)"}, "shortest_distances_of_other_pairs_Å": {"Sc–Sc": 3.78}, "lowest_mixture_of_other_formulas": [{"formula": "Sc3Pt2In3", "space_group": "P-62m", "share_of_atoms": 0.567, "formation_energy_eV_per_atom": -0.958, "structure_is_from": "OQMD"}, {"formula": "Pt2Al3", "space_group": "P-3m1", "share_of_atoms": 0.208, "formation_energy_eV_per_atom": -1.083, "structure_is_from": "the Materials Project"}, {"formula": "ScIn3", "space_group": "Pm-3m", "share_of_atoms": 0.15, "formation_energy_eV_per_atom": -0.396, "structure_is_from": "the Materials Project"}, {"formula": "PtIn2", "space_group": "Fm-3m", "share_of_atoms": 0.075, "formation_energy_eV_per_atom": -0.608, "structure_is_from": "the Materials Project"}], "energy_above_that_mixture_meV_per_atom": 40}, "structure": {"cell": {"a": 10.09, "b": 4.265, "c": 7.341, "beta": 90.92}, "sites": [["Sc", "2a", 0, 0, 0], ["Sc", "2a", 0.1487, 0, 0.531], ["Pt", "2a", 0.274, 0, 0.9828], ["Pt", "2a", 0.8497, 0, 0.5167], ["In", "2a", 0.4287, 0, 0.2983], ["In", "2a", 0.4514, 0, 0.7089], ["In", "2a", 0.7028, 0, 0.2042], ["Al", "2a", 0.7232, 0, 0.8085]], "relaxed_in": "r²SCAN", "before_relaxation": {"source": "a calculated one from the Open Quantum Materials Database", "space_group": "Cm", "cell": {"a": 10.145, "b": 4.338, "c": 7.224, "beta": 90.73}, "sites": [["Sc", "2a", 0, 0, 0], ["Sc", "2a", 0.1536, 0, 0.5298], ["Pt", "2a", 0.2709, 0, 0.9796], ["Pt", "2a", 0.8587, 0, 0.5161], ["In", "2a", 0.4305, 0, 0.2946], ["In", "2a", 0.4559, 0, 0.7105], ["In", "2a", 0.7043, 0, 0.2056], ["Al", "2a", 0.7252, 0, 0.8053]]}}, "notes_on_the_results": {"notes": ["The formation energy is relative to hcp Sc (ferromagnetic in r²SCAN, unlike the real metal; the moments lower that metal by about 40 meV per Sc atom), fcc Pt, tetragonal In and fcc Al.", "No lower state came from starting with parallel or opposed spins."]}, "run_times": {"relaxation_and_ground_state": ["The learned potential PET-MAD, first guess at the structure, which DFT may not use (8 atoms): 15 s on 4 vCPUs (Intel Xeon).", "r²SCAN single point, 4 runs (8 atoms): from 17 s to 20 s (both of those: 240 k-points, light settings) on 4 vCPUs (AMD EPYC), summing to 75 s.", "r²SCAN single point, 9 runs: from 9 s (8 atoms, 240 k-points, spin-polarised, light settings) to 36 s (16 atoms, 120 k-points, spin-polarised, light settings) on 16 vCPUs (AMD EPYC), summing to 2.9 min.", "r²SCAN relaxation, 2 runs (8 atoms): 18 s (240 k-points, 6 steps) and 24 s (576 k-points, 5 steps) on 16 vCPUs (AMD EPYC).", "r²SCAN single point with band energies (8 atoms, 288 k-points, bands at 377 k-points): 18 s on 16 vCPUs (AMD EPYC).", "r²SCAN single point with density of states (8 atoms, 108 k-points, 864-point k-mesh for the density of states): 12 s on 16 vCPUs (AMD EPYC).", "r²SCAN+SOC single point with density of states (8 atoms, 108 k-points, 864-point k-mesh for the density of states): 40 s on 16 vCPUs (AMD EPYC).", "Together these used 82 vCPU-minutes."]}}